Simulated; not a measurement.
{"formula": "Nb2AlC", "space_group": "P6_3/mmc", "property": "the elastic constants, and the bulk, shear and Young's moduli", "method": {"name": "small strains, starting from the crystal as relaxed in PBEsol", "program": "our DFT code", "run_in": "PBEsol", "as_run": ["Our DFT code strained the relaxed crystal, in PBEsol."], "in_general": "The cell is strained slightly along each independent direction, its atoms are relaxed, and the elastic constants are read from the stresses, in the ground state's own method and magnetic order. The moduli are Hill's means for a dense polycrystal at 0 K. They say how a perfect crystal gives at first, and nothing of when it yields or breaks. Our DFT code, VASP or ABINIT gives the forces and stresses, and our own scripts fit the constants to them. Outside our DFT code they also relax the atoms, and they correct VASP's stress for its cutoff."}, "notes": ["Our DFT code strained the relaxed crystal, in PBEsol."], "values": {"bulk_modulus_in_GPa": 185, "shear_modulus_in_GPa": 122, "Young's_modulus_in_GPa": 300}, "structure": {"cell": {"a": 3.092, "c": 13.846}, "sites": [["Nb", "4f", "1/3", "2/3", 0.5888], ["Al", "2c", "1/3", "2/3", 0.25], ["C", "2a", 0, 0, 0]], "relaxed_in": "PBEsol", "starting_structure": "a calculated one from the Materials Project"}, "notes_on_the_results": {"notes": ["Elastic constants in GPa (atoms relaxed under strains of about 2%, x along a and y in the plane of a and b): C₁₁ = 331, C₁₂ = 96.9, C₁₃ = 124, C₃₃ = 306, C₄₄ = 147.", "A polycrystal, by Hill's mean: bulk modulus 185 GPa, shear modulus 122 GPa, Young's modulus 300 GPa, Poisson's ratio 0.23."]}, "run_times": {"this_calculation": ["Our DFT code, PBEsol relaxation in a fixed cell for the elastic constants, 4 runs (8 atoms, 2,420 k-points): from 5 s (3 steps) to 44 s (5 steps) on 16 vCPUs, summing to 88 s."]}}